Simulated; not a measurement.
{"formula": "UH8C14O6", "space_group": "C2/m", "property": "electric field gradients and quadrupole couplings", "method": {"name": "r²SCAN+rVV10", "program": "dft", "known_error": "In our tests on 74 crystals, 83 quadrupole couplings of various elements lay typically 10% from the measured ones, and within 25% four times in five, though small ones can be far off."}, "notes": ["The gradients are for atoms at rest. Vzz is the tensor's principal value of largest size. A coupling is the size of eQVzz/h, for the isotope's tabulated quadrupole moment Q (Stone, IAEA, INDC(NDS)-0833, 2021). A site's number counts its element's sites in the structure's order. The gradients are calculated with harder PAW data than usual, which can change the gradients at elements other than U by about a tenth.", "Spin–orbit coupling is left out, which can move the gradients at and beside U. In our tests it moved some heavy elements' by next to nothing, and Bi's in Bi₂Se₃ by over half.", "Our tests had no ²H. Where water or a CH₃, NH₃ or NH₄ group turns, a measured coupling is an average, and can be far smaller.", "The remaining notes are on the crystal's structure and ground state.", "The gap in r²SCAN+rVV10 is typically 20 to 30% too narrow, by our tests.", "With spin–orbit coupling a gap in r²SCAN+rVV10 is usually too narrow, so it needn't be nearer the real one than the gap without."], "caution": "Some of these results are doubtful; see the notes after them.", "values": {"sites": {"U": {"Vzz_1e21_V_per_m2": 103, "asymmetry": 0.25, "Vzz_axis": "towards a neighbouring O"}, "H1": {"Vzz_1e21_V_per_m2": 2.76, "asymmetry": 0.05, "isotope": "2H", "quadrupole_coupling_size_MHz": 0.191, "highest_NQR_line_MHz": 0.145}, "H2": {"Vzz_1e21_V_per_m2": 2.71, "asymmetry": 0.08, "isotope": "2H", "quadrupole_coupling_size_MHz": 0.187, "highest_NQR_line_MHz": 0.144}, "C1": {"Vzz_1e21_V_per_m2": 4.64, "asymmetry": 0.48}, "C2": {"Vzz_1e21_V_per_m2": 2.61, "asymmetry": 0.69}, "C3": {"Vzz_1e21_V_per_m2": 3.81, "asymmetry": 0.28}, "C4": {"Vzz_1e21_V_per_m2": 3.98, "asymmetry": 0.15}, "C5": {"Vzz_1e21_V_per_m2": 3.71, "asymmetry": 0.08}, "O1": {"Vzz_1e21_V_per_m2": 0.39, "asymmetry": 0.59, "isotope": "17O", "quadrupole_coupling_size_MHz": 0.239, "highest_NQR_line_MHz": 0.068}, "O2": {"Vzz_1e21_V_per_m2": -11.4, "asymmetry": 0.85, "isotope": "17O", "quadrupole_coupling_size_MHz": 7.08, "highest_NQR_line_MHz": 1.92}}}, "structure": {"cell": {"a": 8.88, "b": 14.51, "c": 5.223, "beta": 106.78}, "sites": [["U", "2a", 0, 0, 0], ["H", "8j", 0.1308, 0.2664, 0.2139], ["H", "8j", 0.1335, 0.4342, 0.2147], ["C", "4h", 0, 0.1537, 0.5], ["C", "4h", 0, 0.255, 0.5], ["C", "4h", 0, 0.4491, 0.5], ["C", "8j", 0.0733, 0.3039, 0.3386], ["C", "8j", 0.0741, 0.3991, 0.3404], ["O", "4i", 0.202, 0, 0.0113], ["O", "8j", 0.0475, 0.1115, 0.3253]], "relaxed_in": "r²SCAN+rVV10", "starting_structure": "a measured one from the Crystallography Open Database"}, "ground_state": {"method": "r²SCAN+rVV10", "program": "dft", "energy_above_hull_meV_per_atom": 191, "magnetic_order": "none"}, "notes_on_the_results": {"notes": ["Where the asymmetry is near 1, Vzz's sign and axis say little."]}, "run_times": {"this_property": ["r²SCAN+rVV10 single point with electric field gradients (29 atoms, 147 k-points, 800 eV cutoff): 51 s on 16 vCPUs (AMD EPYC)."]}}